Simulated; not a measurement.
{"formula": "TlBiCdF6", "space_group": "P-31c", "property": "orbital make-up of the electronic states", "method": {"name": "r²SCAN, with Löwdin's projections of the states", "program": "our DFT code", "known_error": "In our tests on 61 crystals, our DFT code and VASP agreed within 0.05 eV on a centre and 1 point on a share nine times in ten, but another choice of orbitals often changes a share by 10 to 60% of itself, and typically moves a centre by 0.1 eV, or by 0.3 for an early metal's d and 0.7 for a metal's p."}, "notes": ["Our DFT code projects the states on free atoms' orbitals, made orthogonal by Löwdin's method, and our own script averages over energy, so counts and shares are approximate.", "A shell's centre is the mean energy of the middle 80% of its filled states, over all its element's atoms, and its marks are the means around their 10% and 90% points. Its count includes its share of the bonds, so a formally empty shell has one too.", "What a shell has below the lowest energy that is counted, as in the 2s bands of N, O and F, is left out, so its count can be short.", "In our tests against measurement (in arXiv:1505.05245 and arXiv:2007.11150), r²SCAN put the d states of Zn and Cd 1.6 to 3.2 eV too high.", "The shares of the highest filled and the lowest empty state are means over any states that are degenerate with them. Those within 0.3 eV can differ, since a flatter band nearby can outweigh that state.", "The rest of the states lies in shells that aren't named, such as most elements' outer s, or in no orbital, as between the atoms. Most metals' empty p shells aren't projected on, so their neighbours' counts and shares take in part of that weight.", "These states are calculated without spin–orbit coupling, which would split Bi 6p and Tl 6p.", "The remaining notes are on the crystal's structure and ground state.", "Without spin–orbit coupling, the gap in r²SCAN of a compound of Pb, Bi or Po can be far wider than the real one, as it is in PbTe and Bi₂Te₃.", "With spin–orbit coupling a gap in r²SCAN is usually too narrow, so it needn't be nearer the real one than the gap without."], "values": {"filled_shells": {"Tl 6s": {"electrons_per_atom": 2.0, "centre_eV": -1.97, "lower_mark_eV": -4.5, "upper_mark_eV": -0.3}, "Tl 6p": {"electrons_per_atom": 0.3, "centre_eV": -3.01, "lower_mark_eV": -4.6, "upper_mark_eV": -1.5}, "Bi 6s": {"electrons_per_atom": 1.9, "centre_eV": -7.61, "lower_mark_eV": -9.3, "upper_mark_eV": -0.5}, "Bi 6p": {"electrons_per_atom": 1.0, "centre_eV": -4.12, "lower_mark_eV": -5.1, "upper_mark_eV": -3.0}, "Cd 4d": {"electrons_per_atom": 9.9, "centre_eV": -6.15, "lower_mark_eV": -6.5, "upper_mark_eV": -3.7}, "F 2p": {"electrons_per_atom": 5.7, "centre_eV": -3.04, "lower_mark_eV": -4.8, "upper_mark_eV": -1.7}}, "shares_within_0.3_eV_of_the_valence_band_top_percent": {"F 2p": 56, "Tl 6s": 28, "Bi 6s": 14, "Cd 4d": 1, "the rest": 1}, "shares_within_0.3_eV_of_the_conduction_band_bottom_percent": {"Tl 6p": 31, "Bi 6p": 28, "F 2p": 12, "Bi 6s": 1, "the rest": 29}, "shares_of_the_highest_filled_state_percent": {"F 2p": 56, "Tl 6s": 27, "Bi 6s": 16, "the rest": 1}, "shares_of_the_lowest_empty_state_percent": {"Tl 6p": 36, "Bi 6p": 22, "F 2p": 11, "Bi 6s": 1, "the rest": 30}}, "structure": {"cell": {"a": 6.165, "c": 10.952}, "sites": [["Tl", "2b", 0, 0, 0], ["Bi", "2c", "1/3", "2/3", 0.25], ["Cd", "2d", "2/3", "1/3", 0.25], ["F", "12i", 0.0038, 0.3775, 0.6441]], "relaxed_in": "r²SCAN", "starting_structure": "a calculated one from the Alexandria database"}, "ground_state": {"method": "r²SCAN", "program": "our DFT code", "energy_above_hull_meV_per_atom": 95, "magnetic_order": "none"}, "notes_on_the_results": {"notes": ["Energies are from the valence-band top, and states are counted down to −12 eV, or −17 for Tl 6s, Bi 6s and Cd 4d. A shell may have gaps between its marks, so its centre is a mean and needn't be a level. Weight in a distant band can pull a mark far out, and the centre too."]}, "run_times": {"this_property": ["Our DFT code, r²SCAN single point with density of states (18 atoms, 75 k-points, 605-point k-mesh for the density of states): 28 s on 16 vCPUs (Intel Xeon)."]}}